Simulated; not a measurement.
{"formula": "NiGeTaO6", "space_group": "P4_2nm", "property": "piezoelectric response", "method": {"name": "r²SCAN+U (U = 2.4 eV on Ni), from the Berry phases and stresses of strained cells, the Born charges and the vibrations at Γ, at 0 K, with those charges from Berry phases, and with the electronic permittivity in HSE06, in its magnetic order and averaged over that order's domains", "program": "dft", "known_error": "In our tests of r²SCAN on three crystals like wurtzite, d₃₃ was 2 to 20% from the measured one, and a soft crystal's coefficients, or those whose electrons' and atoms' parts largely cancel, can be much further off; none of those tests was on a magnet."}, "notes": ["Perturbation theory here doesn't take r²SCAN with spin, so the electronic permittivity, on which k² and g rest in part, is HSE06's. In our tests HSE06's electronic permittivity was 5% below the measured one in MnO, and 7 to 25% below PBEsol+U's in four oxides.", "The coefficients are the independent ones of one structural domain, in Voigt's notation, with x along a and y in the plane of a and b. e is for a held strain, and d for a free crystal. Both change sign in the inverted crystal.", "The values leave out spin–orbit coupling.", "The remaining notes are on the crystal's structure and ground state.", "In our tests on oxides, the gap in r²SCAN with a U missed measured ones by 0.5 eV on average, and was about as often too wide as too narrow.", "r²SCAN+U can choose the wrong magnetic order, or give one to a crystal that really has none."], "caution": "Some of these results are doubtful; see the notes after them.", "values": {"largest_longitudinal_e_C_per_m2": 0.47, "largest_longitudinal_d_pC_per_N": 1.9, "largest_shear_d_pC_per_N": 4.6, "size_of_hydrostatic_d_pC_per_N": 0.9, "largest_longitudinal_g_mV_m_per_N": 12.0, "largest_thickness_coupling_k2_percent": 0.4, "largest_shear_thickness_coupling_k2_percent": 1.3, "largest_clamped_film_e31f_C_per_m2": 0.51, "largest_harvesting_figure_GPa": 1.6, "e_C_per_m2": {"e15": 0.49, "e31": 0.19, "e33": 0.13}, "d_pC_per_N": {"d15": 4.6, "d31": 0.5, "d33": 0.0}, "elastic_constants_GPa": {"C11": 263, "C12": 167, "C13": 160, "C33": 410, "C44": 106, "C66": 183}}, "structure": {"cell": {"a": 4.573, "c": 8.815}, "sites": [["Ni", "2a", 0, 0, 0], ["Ge", "2a", 0, 0, 0.3324], ["Ta", "2a", 0, 0, 0.6689], ["O", "4c", 0.1914, 0.1914, 0.4928], ["O", "4c", 0.1887, 0.1887, 0.1703], ["O", "4c", 0.2046, 0.2046, 0.8304]], "relaxed_in": "r²SCAN+U (U = 2.4 eV on Ni)", "starting_structure": "a calculated one from the Alexandria database"}, "ground_state": {"method": "r²SCAN+U", "program": "dft", "energy_above_hull_meV_per_atom": 99, "magnetic_order": "ferromagnetic"}, "notes_on_the_results": {"notes": ["The longitudinal e is largest in size along any direction 52° from c, at +0.47 C/m². Of that, +0.06 comes from the electrons with the atoms held, and +0.41 from the atoms' shifts.", "A plate's most nearly longitudinal thickness vibration has a coupling k² of up to 0.4%, with the plate's normal along (x, y, z) = (0.85, 0.00, 0.52). Along it, the static permittivity with the cell held is 18.2, and the stiffness against stretching is 317 GPa. A shear thickness vibration's k² is up to 1.3%, with the normal along any direction normal to c. Its motion is along (x, y, z) = (0.00, 0.00, 1.00) if the normal lies along x, with an e of 0.49 C/m² in size and a stiffness at zero field of 106 GPa. The static permittivity along that normal is 18.4.", "In a film that its substrate holds in the plane, the transverse coefficient e₃₁,f, which is the charge on its faces for a stretch in the plane, is up to 0.51 C/m² in size, with the film's normal along any direction 59° from c. With that normal, e₃₁,f is −0.51 C/m² for a stretch along (x, y, z) = (−0.52, 0.00, 0.85) if the normal lies between x and z, against −0.11 for one across that. Of the −0.51, −0.13 comes from the electrons with the atoms held, and −0.38 from the atoms' shifts, to which the vibration at 193 cm⁻¹ (40% Ta, 23% O, 21% Ge and 16% Ni, by kinetic energy) gives −0.29. The harvesting figure e₃₁,f²/ε is up to 1.6 GPa, with the normal along any direction 58° from c, where the film's relative permittivity is 18.3.", "In size, the largest longitudinal d is 1.9 pC/N, along any direction 55° from c. The largest voltage coefficient g of a plate with electrodes on its faces, which is d over the free crystal's permittivity, both along its normal, is 12.0 mV m/N, along any direction 54° from c. The largest shear coefficient of any cut is 4.6 pC/N in size, with the field along any direction normal to c, and the shear in a plane that contains the field. The hydrostatic coefficient, which is the polarisation that an equal pressure on all sides gives, is 0.9 pC/N in size. For a field along the polar axis, in whichever sense gives the larger result, the least of the three principal strain coefficients is −0.8 pC/N. That is no further from zero than its error of 0.8 pC/N, so its sign isn't settled.", "A comparison in PBEsol, with a U of 6.2 eV on Ni, on the crystal relaxed again, gave no result. In PBEsol+U the crystal has no gap, so it screens a steady field completely. That relaxation, and any run in PBEsol with phonons or Berry phases, count in this record's times, but not in its values.", "The remaining notes are on the crystal's structure and ground state.", "A distortion to a lower symmetry strains the crystal by up to 1.1% and shifts atoms by up to 0.07 Å, which is averaged out in the structure that is given."]}, "run_times": {"this_property": ["r²SCAN+U finite-difference Γ-point phonons with their ground state (18 atoms, 192 k-points, spin-polarised): 28 min on 16 vCPUs (Intel Xeon).", "r²SCAN+U single point with Berry-phase polarisation, 64 runs (18 atoms, spin-polarised): from 38 s (320 k-points) to 3.0 min (500 k-points) on 16 vCPUs, summing to 92 min.", "HSE06 single point (18 atoms, 48 k-points, spin-polarised): 5.7 min on 16 vCPUs (Intel Xeon).", "HSE06 DFPT permittivity and Born charges with their ground state (18 atoms, 48 k-points, further k-points of its own for the field's response, spin-polarised): 11 min on 32 vCPUs (Intel Xeon).", "PBEsol+U single point, 2 runs (36 atoms, 24 k-points, spin-polarised): 46 to 62 s each on 4 vCPUs (Intel Xeon).", "PBEsol+U single point (18 atoms, 448 k-points, spin-polarised): 40 s on 16 vCPUs (Intel Xeon).", "PBEsol+U search for the lowest filling of the orbitals (36 atoms, 8 k-points, spin-polarised, light settings): 2.1 min on 4 vCPUs (Intel Xeon).", "PBEsol+U relaxation, 2 runs (36 atoms, spin-polarised): 3.3 min (108 k-points, 10 steps) and 4.0 min (224 k-points, 4 steps) on 16 vCPUs (Intel Xeon).", "PBEsol+U single point with band energies, 2 runs (18 atoms, 448 k-points, spin-polarised): 33 s (bands at 20 k-points) and 82 s (bands at 305 k-points) on 16 vCPUs (Intel Xeon).", "Together these used 42 vCPU-hours."]}}